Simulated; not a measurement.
{"formula": "K4LiPa3Te8", "space_group": "R-3m", "property": "band gap", "method": {"name": "HSE06, without phonons or spin–orbit coupling", "program": "dft", "known_error": "In our tests HSE06 and r²SCAN disagreed on which magnets are half-metals, as on Co₂MnSi and Co₂FeSi, and we have no test of one spin's gap against measurement."}, "notes": ["HSE06 exaggerates a metal's splitting of the spins, and can make a half-metal of one that really has no such gap, or no moments.", "The calculation keeps the crystal's symmetry, so it could miss a gap that needs orbitals or charges to order, or atoms to pair.", "The remaining notes are on the crystal's structure and ground state.", "Few compounds of Pa have been made, so a missing competing phase is likelier than usual.", "A partly filled 5f shell has several states in r²SCAN, and a calculation can end in one that is up to 0.1 eV per atom above the lowest, with another gap and another ranking of the magnetic orders. In our tests, r²SCAN's volumes for metals with moments on uranium, plutonium or americium ran from 6% too small to 15% too large.", "The ground state's moments on protactinium are the spins alone, without the orbital moments that spin–orbit coupling brings. The real moments on protactinium, and their order, may be quite different, and in many such metals they vanish.", "DFT can miss strong correlation in the 5f bands of protactinium, so the real states at the Fermi level may be quite different.", "r²SCAN+rVV10 can give a metal moments that are too large, or that the real one lacks, and can choose the wrong order."], "caution": "Some of these results are doubtful; see the notes after them.", "structure": {"cell": {"a": 8.961, "c": 24.422}, "sites": [["K", "3a", 0, 0, 0], ["K", "9e", 0.5, 0, 0], ["Li", "3b", 0, 0, 0.5], ["Pa", "9d", 0.5, 0, 0.5], ["Te", "6c", 0, 0, 0.2394], ["Te", "18h", 0.1659, 0.8341, 0.0963]], "relaxed_in": "r²SCAN+rVV10", "starting_structure": "a calculated one from the Alexandria database"}, "values": {"band_gap_eV": 0.0, "gap_of_one_spin_eV": 2.3}, "ground_state": {"method": "r²SCAN+rVV10", "program": "dft", "energy_above_hull_meV_per_atom": 24, "band_gap_eV": 0.0, "band_gap_with_spin_orbit_eV": 0.0, "magnetic_order": "ferromagnetic", "kind_of_order_is_decided_in_this_method": false}, "notes_on_the_results": {"notes": ["It is a half-metal in HSE06: the minority spin has a gap of 2.30 eV, with the Fermi level about 2.1 eV above the gap's lower edge.", "HSE06's state is the lower of two that were found with the d or f orbitals filled differently, by 9 meV per atom.", "In r²SCAN+rVV10 it is a half-metal too.", "The remaining notes are on the crystal's structure and ground state.", "The magnetic order is undecided, since the lowest states are too close to rank with confidence.", "Spin–orbit coupling takes the ground state's density of states at the Fermi level from 0.45 to 0.57 per eV per atom."]}, "run_times": {"this_property": ["HSE06 single point with band energies (16 atoms, 3×3×3 k-mesh, bands at 5 k-points, spin-polarised): 33 min on 16 vCPUs (Intel Xeon).", "HSE06 single point with band energies (16 atoms, 3×3×3 k-mesh, bands at 5 k-points, spin-polarised): 3.7 min on 32 vCPUs (AMD EPYC).", "PBEsol+U single point, 3 runs (16 atoms, 9 k-points, spin-polarised): 11 to 30 s each on 4 vCPUs (AMD EPYC), summing to 53 s.", "PBEsol+U search for the lowest filling of the orbitals (16 atoms, 9 k-points, spin-polarised, light settings): 2.0 min on 4 vCPUs (AMD EPYC).", "Together these used 11 vCPU-hours."]}}